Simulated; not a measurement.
{"material": "amorphous SiO₂/largely crystalline HfO₂ with an oxide layer of Ba, at 10.9×10¹⁴ cations/cm²", "family": "thinner and thicker dipole layers between amorphous silica and largely crystalline hafnia", "design": {"dopant": "Ba", "codopant": null, "share": 50, "cations": 12}, "added_cations_1e14_per_cm2": {"Ba": 10.88}, "method": "Learned potentials made this structure. NEP89 quenched the two films, and PET-MAD relaxed them, and then, with every mass set to 25 u, melted the middle of the stack at 5000 K, held it at 3200 K for 4.5 ps, cooled it to 1400 K in 9 ps and then to 100 K, and relaxed it. r²SCAN at 500 eV (PAW, Γ point, dipole correction) then relaxed it for up to 12 steps, towards 0.12 eV/Å. Atoms tagged 0 stayed where the potentials put them, and those tagged 2 moved as one body. The undoped stacks' and crystalline oxides' values were calculated beforehand in the DFT code, with the same PAW files. A threshold shift is the vacuum step of a blank, which is the same stack with a layer of HfO₂, less this stack's. The blank's layer has as many cations as this one. What HSE06 adds to the blank is taken from a blank with eight. No cell was tested for whether bonds still join the silica to the hafnia.", "check_against_measurements": "At this dose the method failed its check. With La, Al and Y, mean shifts from the blank were 0.37 V off, where predicting no shift gives 0.29, though the three came out in the measured order. From the stack with no layer, which wasn't the check's zero, they were 0.20 V off. The measured values were interpolated or scaled from other doses, and the other elements and quantities are unchecked at this one. No measured shift was compared for Ba.", "limits": "There is no silicon channel, gate metal or fixed charge, and the layer was put at the interface by hand. The potentials have no explicit long-range electrostatics. PET-MAD's energies favour large dipoles more than r²SCAN's do, so it probably exaggerates differences between layers. The slab's free faces can set its gap. The melt's height is fixed by an assumed volume for each oxide, which the added thickness mostly repeats.", "note": "This is one small glass. Its step scatters from glass to glass by 0.6 to 1.2 V, depending on the layer, so only the mean of many is a prediction. A state's shares are as the DFT code divides it among the atoms, and another division would give other shares.", "zero_of_the_shifts": "The blank only adds HfO₂ to HfO₂, which should shift nothing, yet its vacuum step lies 0.41 ± 0.05 V from that of the stack with no layer, for an unknown cause. So the zero of these shifts is unsure by about that much, and those from the blank were mostly more negative than the measured ones.", "threshold_shift_of_all_cells_V": {"mean": -1.905, "standard_error": 0.092, "cells": 128, "mean_from_the_stack_with_no_layer": -1.495}, "r2SCAN": {"vacuum_step_hafnia_less_silica_eV": 0.26, "slab_gap_eV": 3.402, "highest_filled_state_shares": {"Si": 0.0, "O": 0.89, "Hf": 0.01, "Ba": 0.1}, "lowest_empty_state_shares": {"Si": 0.27, "O": 0.66, "Hf": 0.0, "Ba": 0.06}, "threshold_shift_V": -1.983, "largest_force_left_eV_per_angstrom": 0.116, "dopants": {"Ba": {"effective_coordination_number": 5.18, "oxygen_bond_angstrom": 2.696, "share_of_its_oxygens_on_Si": 0.45, "share_of_its_oxygens_on_Hf": 0.52}}, "Si_O_Si_bridges": 43, "oxygens_on_one_Si": 10, "O_O_bonds": 0}, "structure_from_the_learned_potentials": {"cell_angstrom": [10.5, 10.5, 31.0], "elements": "Si Si O O Si O O Si O Si Si Si O O O O Si Si O O O O Si O O O O O Si O Si O O O O O Si O Si O Si O O O O O O O O O Si O Si Si Si Si O Si O O O O O Si Si O O O O O O Si O O O O O O Hf O O O O O Hf O O Hf O Hf O O Hf O O O Hf Hf O Hf Hf O O Hf O O O O Hf Hf O Hf Hf Hf O O O O Hf O O O O O O O Hf O Hf Hf O O Hf O O O O Hf Hf Hf O Hf O O O O Ba O Ba Ba O Ba O O Ba Ba Ba Ba O O O O O Ba Ba Ba Ba O", "tags": "100111101110010111010010101001011010100111000111111010001110000100111010112212212112222221111121121222211212222121211112221111112122212121211122111111111111111111111111", "positions_angstrom": [[7.187, 3.325, 14.397], [10.06, 7.42, 6.13], [2.42, 7.739, 7.268], [3.915, 7.617, 9.324], [7.555, 6.268, 15.277], [0.561, 3.398, 9.25], [6.213, 6.088, 9.719], [6.4, 3.985, 6.676], [5.567, 10.236, 10.402], [2.298, 1.304, 11.925], [7.901, 2.626, 11.318], [7.18, 6.887, 5.824], [9.618, 8.591, 7.182], [3.979, 1.324, 11.923], [2.889, 2.609, 8.192], [0.53, 9.362, 9.426], [0.456, 3.477, 10.838], [7.305, 4.853, 9.394], [6.654, 5.325, 5.734], [0.486, 5.048, 11.226], [2.307, 5.9, 5.472], [6.117, 7.909, 5.093], [4.593, 6.312, 9.998], [0.992, 3.598, 6.666], [4.126, 4.711, 9.75], [8.722, 7.001, 5.264], [9.878, 7.377, 10.329], [6.251, 1.048, 8.24], [8.091, 9.01, 7.546], [4.209, 6.592, 11.58], [3.432, 8.661, 8.118], [1.957, 0.616, 10.491], [10.22, 9.237, 12.105], [0.709, 1.144, 8.114], [6.956, 3.64, 10.426], [4.889, 4.062, 7.246], [9.614, 5.938, 10.989], [2.571, 5.163, 7.947], [4.986, 8.916, 5.718], [1.821, 7.827, 11.109], [1.491, 0.071, 9.046], [8.892, 6.018, 12.384], [0.806, 8.001, 5.226], [0.138, 6.085, 6.891], [6.625, 2.439, 6.095], [6.02, 10.311, 13.001], [7.713, 1.191, 10.569], [6.686, 6.128, 16.637], [9.52, 2.892, 11.368], [8.79, 5.275, 9.757], [3.088, 7.785, 12.114], [2.778, 10.134, 8.111], [0.38, 8.547, 10.838], [1.266, 2.675, 8.001], [3.678, 4.028, 8.312], [6.469, 0.862, 6.615], [2.628, 7.545, 13.604], [4.899, 10.423, 11.907], [7.271, 2.768, 12.783], [7.447, 4.266, 7.875], [7.717, 10.283, 6.559], [4.834, 8.659, 7.324], [3.55, 8.438, 5.031], [6.82, 0.29, 9.555], [1.484, 5.181, 6.721], [7.299, 7.582, 7.309], [1.726, 2.843, 11.629], [7.753, 9.529, 9.064], [7.171, 7.649, 14.502], [5.354, 0.035, 5.69], [3.843, 9.204, 11.96], [2.321, 7.546, 5.653], [3.249, 4.497, 17.158], [7.556, 3.022, 20.235], [3.636, 4.308, 25.918], [6.081, 7.802, 25.965], [5.091, 9.739, 17.352], [6.401, 6.05, 24.153], [7.518, 0.802, 24.433], [10.07, 4.569, 21.731], [3.68, 6.047, 23.957], [9.147, 6.064, 15.641], [8.882, 9.142, 17.05], [8.935, 9.55, 23.956], [7.518, 4.302, 24.439], [8.889, 7.803, 25.914], [3.635, 0.803, 25.908], [2.27, 7.8, 24.435], [6.076, 0.798, 25.958], [1.293, 1.242, 19.023], [2.5, 2.706, 20.005], [2.763, 0.75, 17.782], [1.441, 9.359, 21.333], [5.602, 4.376, 18.907], [8.883, 0.804, 25.91], [10.245, 7.912, 21.368], [3.909, 5.417, 18.686], [10.183, 6.05, 25.542], [2.528, 7.775, 22.265], [2.27, 4.302, 24.439], [4.934, 9.548, 25.537], [6.4, 2.552, 24.151], [1.155, 9.551, 24.155], [6.419, 4.698, 20.723], [2.504, 0.629, 22.236], [6.08, 4.297, 25.969], [10.374, 2.355, 20.383], [8.928, 2.556, 23.957], [4.932, 6.049, 25.545], [2.266, 0.802, 24.438], [3.679, 2.558, 23.958], [9.031, 6.315, 21.814], [7.521, 7.8, 24.439], [3.544, 2.406, 21.801], [1.15, 6.05, 24.148], [4.973, 1.373, 21.079], [7.693, 7.874, 22.344], [7.923, 6.036, 20.198], [8.826, 2.672, 21.7], [8.887, 4.308, 25.915], [3.682, 9.548, 23.952], [1.149, 2.551, 24.148], [7.847, 0.874, 22.292], [2.968, 9.353, 19.946], [4.754, 4.164, 21.769], [2.286, 4.27, 22.301], [0.978, 4.156, 20.382], [8.06, 9.731, 19.906], [10.182, 9.55, 25.544], [3.517, 5.917, 21.836], [0.831, 7.798, 25.965], [0.826, 0.802, 25.966], [4.932, 2.551, 25.544], [7.662, 4.395, 22.376], [0.83, 4.298, 25.965], [10.419, 1.522, 17.697], [3.639, 7.801, 25.907], [9.023, 0.075, 18.311], [10.18, 2.551, 25.542], [8.798, 9.606, 21.771], [10.469, 0.058, 21.891], [3.286, 9.206, 17.931], [6.406, 9.549, 24.145], [8.929, 6.052, 23.956], [8.589, 3.024, 15.086], [5.824, 2.642, 14.941], [8.547, 3.7, 17.682], [1.965, 8.48, 16.666], [5.368, 1.705, 18.666], [0.065, 4.62, 14.066], [7.594, 1.194, 17.635], [6.792, 10.314, 15.493], [4.098, 7.227, 17.995], [2.812, 4.326, 14.175], [3.246, 2.43, 15.623], [0.045, 7.19, 17.826], [6.66, 7.765, 18.507], [4.996, 9.454, 21.726], [2.464, 5.651, 20.096], [5.064, 6.472, 20.683], [0.15, 4.815, 18.776], [6.939, 4.974, 14.296], [1.82, 0.835, 13.351], [4.527, 3.936, 12.523], [0.818, 9.305, 14.501], [7.652, 8.297, 12.118], [4.052, 6.336, 15.39], [0.49, 9.958, 19.397]]}, "structure_after_r2SCAN": {"cell_angstrom": [10.5, 10.5, 31.0], "elements": "Si Si O O Si O O Si O Si Si Si O O O O Si Si O O O O Si O O O O O Si O Si O O O O O Si O Si O Si O O O O O O O O O Si O Si Si Si Si O Si O O O O O Si Si O O O O O O Si O O O O O O Hf O O O O O Hf O O Hf O Hf O O Hf O O O Hf Hf O Hf Hf O O Hf O O O O Hf Hf O Hf Hf Hf O O O O Hf O O O O O O O Hf O Hf Hf O O Hf O O O O Hf Hf Hf O Hf O O O O Ba O Ba Ba O Ba O O Ba Ba Ba Ba O O O O O Ba Ba Ba Ba O", "tags": "100111101110010111010010101001011010100111000111111010001110000100111010112212212112222221111121121222211212222121211112221111112122212121211122111111111111111111111111", "positions_angstrom": [[7.308, 3.246, 14.405], [10.06, 7.42, 6.13], [2.42, 7.739, 7.268], [3.925, 7.604, 9.303], [7.677, 6.171, 15.286], [0.584, 3.417, 9.242], [6.216, 6.073, 9.7], [6.4, 3.985, 6.676], [5.598, 10.249, 10.413], [2.363, 1.345, 11.927], [7.96, 2.617, 11.312], [7.18, 6.887, 5.824], [9.618, 8.591, 7.182], [4.041, 1.345, 11.919], [2.889, 2.609, 8.192], [0.538, 9.409, 9.496], [0.501, 3.497, 10.833], [7.332, 4.865, 9.395], [6.654, 5.325, 5.734], [0.511, 5.071, 11.196], [2.307, 5.9, 5.472], [6.117, 7.909, 5.093], [4.6, 6.307, 9.996], [0.992, 3.598, 6.666], [4.126, 4.707, 9.744], [8.722, 7.001, 5.264], [9.905, 7.404, 10.367], [6.251, 1.048, 8.24], [8.091, 9.01, 7.546], [4.234, 6.605, 11.572], [3.432, 8.661, 8.118], [2.026, 0.675, 10.475], [10.274, 9.217, 12.186], [0.709, 1.144, 8.114], [7.025, 3.657, 10.44], [4.889, 4.062, 7.246], [9.626, 5.943, 10.969], [2.571, 5.163, 7.947], [4.986, 8.916, 5.718], [1.862, 7.839, 11.112], [1.507, 0.092, 9.07], [8.87, 5.958, 12.345], [0.806, 8.001, 5.226], [0.138, 6.085, 6.891], [6.625, 2.439, 6.095], [6.05, 10.285, 13.019], [7.765, 1.203, 10.525], [6.885, 5.955, 16.684], [9.574, 2.888, 11.348], [8.822, 5.322, 9.696], [3.122, 7.794, 12.128], [2.778, 10.134, 8.111], [0.414, 8.557, 10.893], [1.266, 2.675, 8.001], [3.678, 4.028, 8.312], [6.469, 0.862, 6.615], [2.671, 7.549, 13.617], [4.935, 10.428, 11.924], [7.343, 2.71, 12.779], [7.447, 4.266, 7.875], [7.717, 10.283, 6.559], [4.834, 8.659, 7.324], [3.55, 8.438, 5.031], [6.841, 0.293, 9.557], [1.484, 5.181, 6.721], [7.299, 7.582, 7.309], [1.772, 2.878, 11.626], [7.762, 9.528, 9.056], [7.209, 7.555, 14.55], [5.354, 0.035, 5.69], [3.862, 9.222, 11.954], [2.321, 7.546, 5.653], [3.104, 4.575, 17.148], [7.485, 2.809, 20.238], [3.53, 4.084, 25.944], [5.976, 7.579, 25.992], [5.182, 9.589, 17.417], [6.295, 5.827, 24.18], [7.412, 0.579, 24.46], [9.983, 4.357, 21.763], [3.574, 5.824, 23.984], [9.294, 6.029, 15.558], [8.977, 8.996, 17.056], [8.829, 9.326, 23.983], [7.413, 4.078, 24.466], [8.783, 7.579, 25.941], [3.529, 0.58, 25.935], [2.164, 7.576, 24.462], [5.97, 0.574, 25.985], [1.331, 1.034, 19.061], [2.455, 2.518, 20.036], [2.808, 0.594, 17.794], [1.369, 9.156, 21.364], [5.5, 4.165, 18.915], [8.777, 0.581, 25.936], [10.166, 7.692, 21.399], [3.864, 5.302, 18.741], [10.077, 5.826, 25.569], [2.447, 7.558, 22.283], [2.164, 4.078, 24.466], [4.829, 9.325, 25.564], [6.294, 2.329, 24.178], [1.049, 9.327, 24.182], [6.338, 4.487, 20.75], [2.395, 0.414, 22.24], [5.974, 4.074, 25.996], [10.311, 2.155, 20.386], [8.823, 2.332, 23.984], [4.826, 5.825, 25.572], [2.16, 0.579, 24.464], [3.574, 2.335, 23.985], [8.948, 6.116, 21.849], [7.415, 7.576, 24.465], [3.466, 2.18, 21.837], [1.045, 5.826, 24.175], [4.894, 1.119, 21.166], [7.593, 7.657, 22.354], [7.844, 5.814, 20.233], [8.748, 2.459, 21.716], [8.781, 4.084, 25.942], [3.577, 9.324, 23.979], [1.044, 2.327, 24.174], [7.754, 0.659, 22.305], [2.917, 9.182, 19.953], [4.662, 3.939, 21.776], [2.185, 4.057, 22.32], [0.898, 3.951, 20.426], [8.041, 9.577, 19.898], [10.076, 9.326, 25.571], [3.423, 5.692, 21.872], [0.726, 7.575, 25.992], [0.72, 0.579, 25.993], [4.826, 2.327, 25.57], [7.559, 4.155, 22.391], [0.724, 4.075, 25.992], [10.489, 1.351, 17.722], [3.533, 7.578, 25.934], [9.083, -0.096, 18.341], [10.075, 2.328, 25.568], [8.703, 9.403, 21.805], [10.373, -0.159, 21.891], [3.36, 9.079, 17.96], [6.3, 9.326, 24.172], [8.823, 5.829, 23.983], [8.73, 2.936, 15.05], [5.954, 2.566, 14.971], [8.549, 3.549, 17.718], [2.118, 8.316, 16.628], [5.502, 1.465, 18.818], [0.183, 4.565, 14.057], [7.678, 1.038, 17.624], [6.879, 10.221, 15.544], [4.178, 7.107, 18.078], [2.976, 4.276, 14.158], [3.374, 2.465, 15.744], [0.152, 7.02, 17.824], [6.729, 7.569, 18.586], [4.908, 9.179, 21.771], [2.392, 5.465, 20.115], [4.991, 6.252, 20.737], [0.058, 4.691, 18.856], [7.066, 4.891, 14.299], [1.879, 0.845, 13.337], [4.697, 3.95, 12.565], [0.901, 9.341, 14.601], [7.714, 8.288, 12.219], [4.102, 6.37, 15.461], [0.469, 9.761, 19.413]]}, "run_times": ["melt and quench of 2 cells with the learned potential PET-MAD, 64 runs (168 atoms): 2,013 to 5,289 s each on 4 vCPUs (AMD EPYC, Intel Xeon).", "r²SCAN relaxation, 127 runs (168 atoms): 137 to 1,746 s each on 16 vCPUs (AMD EPYC, Intel Xeon).", "HSE06 single point, 4 runs (168 atoms): 495 to 1,125 s each on 16 vCPUs (AMD EPYC, Intel Xeon).", "r²SCAN relaxation (168 atoms): 643 s on 16 vCPUs (AMD EPYC)."]}